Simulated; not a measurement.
{"formula": "Y5Pb3", "space_group": "P6_3/mcm", "property": "relaxed structure and ground state", "method": {"name": "vdW-DF3-opt2", "program": "VASP 6.6.1", "in_general": "The crystal is relaxed with density functional theory in VASP, a plane-wave PAW code, using vdW-DF3-opt2, a nonlocal van der Waals functional, with spin. DFT starts from a learned potential's guess (PET-MAD or PET-OMat) where that lies near the starting structure, and from the starting structure too where the guess goes far. A few collinear magnetic orders are tried wherever a moment survives, and the relaxation keeps the starting symmetry unless such an order lowers it. All this is at 0 K, for perfectly ordered crystals, without zero-point energy, spin–orbit coupling or a Hubbard U. VASP gives the energies, forces and stresses, and our own optimiser moves the atoms and the cell, with the stress corrected for the finite cutoff."}, "structure": {"cell": {"a": 8.99, "c": 6.585}, "sites": [["Y", "4d", "1/3", "2/3", 0], ["Y", "6g", 0.2382, 0, 0.25], ["Pb", "6g", 0.6056, 0, 0.25]], "relaxed_in": "vdW-DF3-opt2", "starting_structure": "a calculated one from the Materials Project", "before_relaxation": {"space_group": "P6_3/mcm", "cell": {"a": 9.034, "c": 6.658}, "sites": [["Y", "4d", "1/3", "2/3", 0], ["Y", "6g", 0.2389, 0, 0.25], ["Pb", "6g", 0.6065, 0, 0.25]]}}, "values": {"volume_Å3_per_atom": 28.81, "density_g_per_cm3": 7.68, "formation_energy_eV_per_atom": -0.63, "band_gap_eV": 0.0, "magnetic_order": "none"}, "notes_on_the_results": {"notes": ["Relaxed Y₅Pb₃: space group P6_3/mcm, 16 atoms in the primitive cell, 28.81 Å³ per atom, 7.68 g/cm³", "Neighbours: Y1 has 6 Pb at 3.22 Å and 8 Y (2 at 3.29 and 6 at 3.87 Å). Y2 has 5 Pb (2 at 3.09, 1 at 3.30 and 2 at 3.58 Å) and 10 Y (2 at 3.71, 4 at 3.87 and 4 at 3.93 Å). Pb has 9 Y at 3.09 to 3.58 Å. The shortest Pb–Pb distance is 3.80 Å.", "Formation energy: −0.630 eV per atom, from hcp Y (space group P6_3/mmc) and fcc Pb (space group Fm-3m).", "Magnetism: no moments. No lower state came from starting with parallel spins.", "Band gap (vdW-DF3-opt2): none, so it is a metal. The density of states at the Fermi level, averaged over about 0.1 eV, is 0.58 per eV per atom."]}, "run_times": {"this_calculation": ["VASP, vdW-DF3-opt2 single point, 4 runs (16 atoms): from 3.0 min (80 k-points, light settings) to 14 min (80 k-points, spin-polarised, light settings) on 32 vCPUs (AMD EPYC), summing to 27 min.", "The learned potential PET-OMat, finite-difference Hessian to precondition DFT's relaxation (16 atoms): 8 s on 4 vCPUs (AMD EPYC).", "VASP, vdW-DF3-opt2 relaxation (16 atoms, 80 k-points, 7 steps): 36 min on 32 vCPUs (AMD EPYC).", "VASP, vdW-DF3-opt2 single point with band energies (16 atoms, 150 k-points, bands at 35 k-points): 19 min on 32 vCPUs (Intel Xeon).", "Together these used 44 vCPU-hours."]}}